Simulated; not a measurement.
{"formula": "CdSe2", "space_group": "Pa-3", "property": "orbital make-up of the electronic states", "method": {"name": "r²SCAN+rVV10, with Löwdin's projections of the states", "program": "our DFT code", "known_error": "In our tests on 61 crystals, our DFT code and VASP agreed within 0.05 eV on a centre and 1 point on a share nine times in ten, but another choice of orbitals often changes a share by 10 to 60% of itself, and typically moves a centre by 0.1 eV, or by 0.3 for an early metal's d and 0.7 for a metal's p."}, "notes": ["Our DFT code projects the states on free atoms' orbitals, made orthogonal by Löwdin's method, and our own script averages over energy, so counts and shares are approximate.", "A shell's centre is the mean energy of the middle 80% of its filled states, over all its element's atoms, and its marks are the means around their 10% and 90% points. Its count includes its share of the bonds, so a formally empty shell has one too.", "In our tests against measurement (in arXiv:1505.05245 and arXiv:2007.11150), r²SCAN put the d states of Zn and Cd 1.6 to 3.2 eV too high.", "Energies are from the valence-band top, and states are counted down to −17 eV. A shell may have gaps between its marks, so its centre is a mean and needn't be a level. Weight in a distant band can pull a mark far out, and the centre too.", "The shares of the highest filled and the lowest empty state are means over any states that are degenerate with them. Those within 0.3 eV can differ, since a flatter band nearby can outweigh that state.", "These states are calculated without spin–orbit coupling, which would split Se 4p."], "caution": "Some of these results are doubtful; see the notes after them.", "values": {"filled_shells": {"Cd 4d": {"electrons_per_atom": 10.0, "centre_eV": -8.65, "lower_mark_eV": -8.9, "upper_mark_eV": -8.5}, "Se 4p": {"electrons_per_atom": 4.6, "centre_eV": -3.27, "lower_mark_eV": -6.3, "upper_mark_eV": -1.0}}, "shares_within_0.3_eV_of_the_valence_band_top_percent": {"Se 4p": 94, "Cd 4d": 4, "the rest": 2}, "shares_within_0.3_eV_of_the_conduction_band_bottom_percent": {"Se 4p": 58, "the rest": 42}, "shares_of_the_highest_filled_state_percent": {"Se 4p": 95, "Cd 4d": 4, "the rest": 1}, "shares_of_the_lowest_empty_state_percent": {"Se 4p": 53, "the rest": 47}}, "structure": {"cell": {"a": 6.639}, "sites": [["Cd", "4a", 0, 0, 0], ["Se", "8c", 0.397, 0.397, 0.397]], "relaxed_in": "r²SCAN+rVV10", "starting_structure": "a calculated one from the Materials Project"}, "ground_state": {"method": "r²SCAN+rVV10", "program": "our DFT code", "energy_above_hull_meV_per_atom": 18, "magnetic_order": "none"}, "notes_on_the_results": {"notes": ["The rest of the states lies in shells that aren't named, such as most elements' outer s, or in no orbital, as between the atoms. At the conduction-band bottom it is so large that the named shells are a poor description. Most metals' empty p shells aren't projected on, so their neighbours' counts and shares take in part of that weight.", "The remaining notes are on the crystal's structure and ground state.", "At its size, the gap in r²SCAN+rVV10 is typically 20 to 40% too narrow, by our tests, and can be under half the real one."]}, "run_times": {"this_property": ["Our DFT code, r²SCAN+rVV10 single point with density of states (12 atoms, 4×4×4 k-mesh, 9×9×9 k-mesh for the density of states): 15 s on 16 vCPUs (AMD EPYC)."]}}